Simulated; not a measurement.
{"formula": "MgZrCo2", "space_group": "P4/mmm", "property": "magnetocrystalline anisotropy and orbital moments", "method": {"name": "r²SCAN with spin–orbit coupling, in the projected form, by second variation, summed by tetrahedra", "program": "dft", "known_error": "On 20 ferromagnetic metals in our tests, given their measured structures and orders, it had the measured easy direction for 16 and the anisotropy constant within a factor of two for 10, but another order can reverse its sign. r²SCAN has no unique form for spins that can tilt. On 60 random magnets with small cells, in the DFT code but with smearing, older PAW data and coarser k-meshes, the spin–orbit part in its multicollinear form, which we trust less, differed from the projected form's by a median of 21%, and had the other sign for 6. In the projected form, second variation came within 10% of self-consistent runs for 56 of the 58 of those that had both."}, "notes": ["The anisotropy is for 0 K, and includes the dipolar energy. We haven't tested the orbital moments against measurements.", "The remaining notes are on the crystal's structure and ground state.", "r²SCAN puts the magnetic metals Cr, Fe and Co too low in energy beside many of their compounds, so one that has been made can seem unstable, most of all where that element is among its competing phases.", "r²SCAN can give a metal moments that are too large, or that the real one lacks, and can choose the wrong order."], "caution": "Some of these results are doubtful; see the notes after them.", "structure": {"cell": {"a": 3.179, "c": 6.132}, "sites": [["Mg", "1a", 0, 0, 0], ["Zr", "1b", 0, 0, 0.5], ["Co", "2h", 0.5, 0.5, 0.2591]], "relaxed_in": "r²SCAN", "starting_structure": "a guess, made by putting other elements into a known structure and scaling its cell"}, "values": {"anisotropy_constant_MJ_per_m3": -0.035, "anisotropy_energy_meV_per_magnetic_atom": -0.0068, "easy_plane_at_right_angles_to": "c", "direction_is_clear_of_the_k_point_error": false, "orbital_moments_μB": {"spins along c": {"Co": 0.05}, "spins along a": {"Co": 0.056}}}, "ground_state": {"method": "r²SCAN", "program": "dft", "energy_above_hull_meV_per_atom": 74, "magnetic_order": "antiferromagnetic"}, "notes_on_the_results": {"notes": ["In the calculated order, spins are opposed in all of the Co–Co pairs at 2.95 Å and in 1/5 at 3.18 Å. The real crystal's pattern can be another.", "Spin–orbit coupling is added to the collinear state by second variation. In r²SCAN the spin moments within atomic spheres are Co ±1.37 μB.", "The spins come out lying in the plane at right angles to c. Along c they cost 0.0068 meV per magnetic atom more, so K = −0.035 MJ/m³, to within about 0.058 from the k-points and how they are summed. K is too near its error, so which direction is easier isn't settled.", "In meV per magnetic atom, the energy along a less that along c is made of +0.0085 from spin–orbit coupling in second variation with smearing, −0.0018 from removing the smearing and −0.0135 from the dipolar fields between the atoms (without a sample's shape). Half the change in each element's spin–orbit energy is Mg −0.0006, Zr +0.0621, Co −0.0523. That splits what two elements cause together equally between them, and would add up to the first part if second order were exact.", "Orbital moments are means over a site's atoms, projected on orthogonalised (Löwdin) atomic orbitals, in second variation, and positive where parallel to the atom's spin.", "The elements' parts nearly cancel, so second variation may be far off a self-consistent result.", "The dipolar part is summed over the spin density of the run without spin–orbit coupling. It leaves out each atom's field on itself, taking an atom to be all the points that lie nearest to it. With touching spheres as the atoms, it would be −0.0112 meV per magnetic atom, in place of −0.0135.", "In its projected form, r²SCAN sees the spin density only along the direction that is being tested, so a tilt of the spins away from that direction has no exchange field.", "The finest k-mesh has 15,552 points. The directions' energies are summed on it by tetrahedra, which have no smearing but converge more slowly with the k-mesh. The density, the spin and orbital moments and the elements' shares have a Gaussian smearing of 0.1 eV. The PAW data and the cutoff, of 561 eV, are the defaults of the DFT code.", "The remaining notes are on the crystal's structure and ground state.", "Another structure of this formula, one built by analogy with a form of ZrCo₂Zn, in space group Fm-3m, lies 17 meV per atom below the crystal."]}, "run_times": {"this_property": ["r²SCAN single point (4 atoms, 576 k-points, spin-polarised): 11 s on 4 vCPUs (Intel Xeon).", "NumPy and SciPy, dipolar sum over the spin density: 1 s on 4 vCPUs (Intel Xeon).", "r²SCAN single point with force-theorem magnetic anisotropy, continued from the converged state, 2 runs (4 atoms, 576 k-points, spin-polarised): 72 s (4,608-point k-mesh for the non-self-consistent bands) and 3.3 min (15,552-point k-mesh for the non-self-consistent bands) on 4 vCPUs (Intel Xeon).", "Together these used 19 vCPU-minutes."]}}